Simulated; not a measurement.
{"formula": "LuGeO3Cl", "space_group": "C2/m", "property": "orbital make-up of the electronic states", "method": {"name": "r²SCAN, with Löwdin's projections of the states", "program": "our DFT code", "known_error": "In our tests on 61 crystals, our DFT code and VASP agreed within 0.05 eV on a centre and 1 point on a share nine times in ten, but another choice of orbitals often changes a share by 10 to 60% of itself, and typically moves a centre by 0.1 eV, or by 0.3 for an early metal's d and 0.7 for a metal's p."}, "notes": ["Our DFT code projects the states on free atoms' orbitals, made orthogonal by Löwdin's method, and our own script averages over energy, so counts and shares are approximate.", "A shell's centre is the mean energy of the middle 80% of its filled states, over all its element's atoms, and its marks are the means around their 10% and 90% points. Its count includes its share of the bonds, so a formally empty shell has one too.", "What a shell has below the lowest energy that is counted, as in the 2s bands of N, O and F, is left out, so its count can be short.", "Energies are from the valence-band top, and states are counted down to −12 eV, or −17 for Ge 4s. A shell may have gaps between its marks, so its centre is a mean and needn't be a level. Weight in a distant band can pull a mark far out, and the centre too.", "The shares of the highest filled and the lowest empty state are means over any states that are degenerate with them. Those within 0.3 eV can differ, since a flatter band nearby can outweigh that state.", "The rest of the states lies in shells that aren't named, such as most elements' outer s, or in no orbital, as between the atoms. At the lowest empty state it is so large that the named shells are a poor description. Most metals' empty p shells aren't projected on, so their neighbours' counts and shares take in part of that weight.", "The d shell of Lu is wide enough to take in part of the neighbours' states, so its weight in the filled states can be too high.", "r²SCAN puts Lu's filled 4f levels too high, so their centre is too shallow, and their share of the highest filled states can be too high.", "These states are calculated without spin–orbit coupling, which would split Lu 4f.", "The remaining notes are on the crystal's structure and ground state.", "The gap in r²SCAN is typically 20 to 30% too narrow, by our tests."], "values": {"filled_shells": {"Lu 5d": {"electrons_per_atom": 1.2, "centre_eV": -2.34, "lower_mark_eV": -4.6, "upper_mark_eV": -0.6}, "Lu 4f": {"electrons_per_atom": 14.0, "centre_eV": -1.86, "lower_mark_eV": -2.2, "upper_mark_eV": -1.4}, "Ge 4s": {"electrons_per_atom": 0.6, "centre_eV": -7.2, "lower_mark_eV": -8.5, "upper_mark_eV": -4.3}, "Ge 4p": {"electrons_per_atom": 0.9, "centre_eV": -4.12, "lower_mark_eV": -5.9, "upper_mark_eV": -2.0}, "O 2p": {"electrons_per_atom": 5.0, "centre_eV": -2.13, "lower_mark_eV": -5.6, "upper_mark_eV": -0.3}, "Cl 3p": {"electrons_per_atom": 5.4, "centre_eV": -1.96, "lower_mark_eV": -3.3, "upper_mark_eV": -0.6}}, "shares_within_0.3_eV_of_the_valence_band_top_percent": {"O 2p": 74, "Cl 3p": 14, "Lu 4f": 7, "Lu 5d": 2, "the rest": 1}, "shares_within_0.3_eV_of_the_conduction_band_bottom_percent": {"Ge 4s": 39, "O 2p": 17, "Lu 5d": 4, "Cl 3p": 1, "Ge 4p": 1, "the rest": 38}, "shares_of_the_highest_filled_state_percent": {"O 2p": 60, "Cl 3p": 32, "Lu 4f": 6, "Lu 5d": 1, "the rest": 1}, "shares_of_the_lowest_empty_state_percent": {"Ge 4s": 37, "O 2p": 15, "Lu 5d": 2, "the rest": 46}}, "structure": {"cell": {"a": 9.488, "b": 3.817, "c": 9.595, "beta": 106.21}, "sites": [["Lu", "4i", 0.2202, 0, 0.2052], ["Ge", "4i", 0.3776, 0, 0.5594], ["O", "4i", 0.1696, 0, 0.4435], ["O", "4i", 0.3469, 0, 0.7385], ["O", "4i", 0.4202, 0, 0.3789], ["Cl", "4i", 0.1136, 0, 0.9045]], "relaxed_in": "r²SCAN", "starting_structure": "a calculated one, made by putting other elements into a structure from the Materials Project or the Crystallography Open Database and relaxing it with the learned potential PET-OMat"}, "ground_state": {"method": "r²SCAN", "program": "our DFT code", "energy_above_hull_meV_per_atom": 32, "magnetic_order": "none"}, "run_times": {"this_property": ["Our DFT code, r²SCAN single point with density of states (12 atoms, 147 k-points, 1,536-point k-mesh for the density of states): 49 s on 16 vCPUs (Intel Xeon)."]}}